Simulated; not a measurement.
{"formula": "SrS", "space_group": "Fm-3m", "property": "an insulator's gap by self-consistent GW, with excitons in the screening", "method": {"name": "QSGW with the vertex, starting from the crystal as relaxed in r²SCAN+rVV10", "program": "VASP 6.6.1; our DFT code", "as_run": ["QSGW with the vertex, by VASP on top of our DFT code's G₀W₀, on the structure that r²SCAN+rVV10 relaxed in our DFT code, without spin–orbit coupling or phonons. Starting from HSE06, the levels and orbitals are iterated in both G and the screening, first plainly and then with the attraction between electrons and holes in the screening."], "by_quantity": ["band gap, least direct gap: QSGW with the vertex"], "in_general": "Quasiparticle self-consistent GW, with a vertex that adds the attraction between electrons and holes to its screening, and so removes most of plain QSGW's excess. A like method missed measured gaps by 0.3 eV on average over 101 crystals (Großmann and colleagues, 2025). Spin–orbit coupling and phonons, which both narrow gaps, are left out. Our DFT code calculates the first step and VASP the further cycles. Our own scripts extrapolate the first step in plane waves and k-points, add the cycles' change, corrected for their coarse mesh, and interpolate onto denser bands.", "caveats": ["The vertex's step is from 27 k-points, with 7 filled bands and 52 empty ones. The numerical error is about ±0.14 eV, its largest part from the vertex's bands and cycles."]}, "notes": ["QSGW with the vertex, by VASP on top of our DFT code's G₀W₀, on the structure that r²SCAN+rVV10 relaxed in our DFT code, without spin–orbit coupling or phonons. Starting from HSE06, the levels and orbitals are iterated in both G and the screening, first plainly and then with the attraction between electrons and holes in the screening.", "The attraction between electrons and holes makes the electrons screen more strongly, and that is what narrows the gap."], "structure": {"cell": {"a": 6.017}, "sites": [["Sr", "4a", 0, 0, 0], ["S", "4b", 0.5, 0.5, 0.5]], "relaxed_in": "r²SCAN+rVV10", "starting_structure": "a measured one from the Crystallography Open Database"}, "values": {"band_gap_by_QSGW_with_the_vertex_in_eV": 4.52, "least_direct_gap_by_QSGW_with_the_vertex_in_eV": 5.07}, "notes_on_the_results": {"notes": ["Band gap by QSGW with the vertex: 4.52 eV, indirect, from Γ to X. The least direct gap is 5.07 eV, at X.", "Between the two edge states HSE06 gives a gap of 3.44 eV, one step of GW from it gives 4.56, QSGW gives 5.06 and QSGW with the vertex gives 4.52."], "on_the_method": {"uncertainty_of_the_calculation": {"band gap": "0.14 eV"}}}, "run_times": {"this_calculation": ["Our DFT code, G₀W₀@HSE06 quasiparticle energies with their ground state, 2 runs (2 atoms, 132 bands, 100 eV screening cutoff): 15 s (4×4×4 k-mesh) and 35 s (128 k-points) on 4 vCPUs (Intel Xeon).", "Our DFT code, G₀W₀@r²SCAN quasiparticle energies with their ground state, 4 runs (2 atoms, 2×2×2 k-mesh): from 2 s (132 bands, 100 eV screening cutoff) to 3.3 min (1,825 bands, 600 eV screening cutoff) on 4 vCPUs (Intel Xeon), summing to 4.8 min.", "Our DFT code, r²SCAN+rVV10 single point with band energies (2 atoms, 6×6×6 k-mesh, bands at 3 k-points): 4 s on 4 vCPUs (Intel Xeon)."]}}